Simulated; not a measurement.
{"formula": "HgInSI", "space_group": "P3m1", "property": "relaxed structure and formation energy", "method": {"name": "r²SCAN+rVV10", "program": "dft", "known_error": "On layered crystals in our tests, it missed measured formation enthalpies by 0.08 eV per atom and volumes by 1.9% on average. Its competing phases and elements may have used any of our builds. Put on one zero, their energies agreed within 0.13 meV per atom in nine of ten, but about one magnetic run in fifty ended in another state."}, "notes": ["The values with spin–orbit coupling rest on a further run, with no atom moved. All the others leave it out.", "The hull is built from a list of measured and predicted phases of these elements, in the same method. Most of those were relaxed by a learned potential and then loosely by DFT, which in a few left the potential's cell as it was.", "Our list of phases has no other structure of this formula, so none was compared.", "Without spin–orbit coupling, a narrow gap in r²SCAN+rVV10 of a compound of Sb, Te, Hg or Tl can be too wide as well as too narrow.", "With spin–orbit coupling a gap in r²SCAN+rVV10 is usually too narrow, so it needn't be nearer the real one than the gap without."], "values": {"formation_energy_eV_per_atom": -0.475, "energy_above_hull_meV_per_atom": 52, "cohesive_energy_eV_per_atom": 2.45, "band_gap_eV": 1.08, "gap_is_direct": true, "least_direct_gap_eV": 1.08, "density_g_per_cm3": 6.42, "volume_Å3_per_atom": 30.67, "magnetic_order": "none", "formation_energy_with_spin_orbit_eV_per_atom": -0.476, "band_gap_with_spin_orbit_eV": 0.84, "least_direct_gap_with_spin_orbit_eV": 0.84, "dimensions_of_bonding": 2, "is_polar": true, "nearest_neighbours_Å": {"In–S": 2.55, "Hg–In": 2.66, "Hg–I": 2.97}, "neighbours": {"Hg": "1 In at 2.66 Å and 3 I at 2.97 Å [HgI₃, with angles of 85°]", "In": "3 S at 2.55 Å and 1 Hg at 2.66 Å [InS₃, with angles of 103°]", "S": "3 In at 2.55 Å", "I": "3 Hg at 2.97 Å"}, "lowest_mixture_of_other_formulas": [{"formula": "In2S3", "space_group": "I4_1/amd", "share_of_atoms": 0.417, "formation_energy_eV_per_atom": -0.772, "structure_is_from": "the Materials Project"}, {"formula": "InI3", "space_group": "C2/m", "share_of_atoms": 0.333, "formation_energy_eV_per_atom": -0.614, "structure_is_by_analogy": true}, {"formula": "Hg", "share_of_atoms": 0.25}], "energy_above_that_mixture_meV_per_atom": 52}, "structure": {"cell": {"a": 4.007, "c": 8.823}, "sites": [["Hg", "1a", 0, 0, 0], ["In", "1a", 0, 0, 0.3009], ["S", "1b", "1/3", "2/3", 0.4233], ["I", "1c", "2/3", "1/3", 0.7892]], "relaxed_in": "r²SCAN+rVV10", "before_relaxation": {"source": "a calculated one from the Alexandria database", "space_group": "P3m1", "cell": {"a": 4.08, "c": 9.441}, "sites": [["Hg", "1a", 0, 0, 0], ["In", "1a", 0, 0, 0.2866], ["S", "1b", "1/3", "2/3", 0.4008], ["I", "1c", "2/3", "1/3", 0.8023]]}}, "notes_on_the_results": {"notes": ["DFT reaches this structure both by itself and after a learned potential has taken the relaxation's first steps. No distortion of lower symmetry was looked for, except any that an order of spins or orbitals brings, so the crystal may be unstable against one.", "Through its 3 I, Hg shares corners with 6 Hg (Hg–I–Hg 85°). Through its 3 S, In shares corners with 6 In (In–S–In 103°).", "The strongest bonds, judged by their lengths, form layers, and the shortest contact between those is S–I at 3.97 Å.", "The formation energy is relative to solid Hg, fcc In, orthorhombic S₈ and solid I₂.", "No moments survive from a start with parallel spins.", "The band gap is direct, at A."]}, "run_times": {"relaxation_and_ground_state": ["The learned potential PET-MAD, first guess at the structure, which DFT may not use (4 atoms): 11 s on 4 vCPUs (AMD EPYC).", "r²SCAN+rVV10 single point, 3 runs (4 atoms): from 5 s (75 k-points) to 11 s (72 k-points, spin-polarised) on 4 vCPUs (Intel Xeon), summing to 23 s.", "r²SCAN+rVV10 relaxation, 4 runs (4 atoms): from 7 s (75 k-points, 2 steps) to 20 s (196 k-points, 8 steps) on 4 vCPUs (Intel Xeon), summing to 50 s.", "r²SCAN+rVV10 single point with band energies, 3 runs (4 atoms, 72 k-points): from 5 s (bands at 21 k-points) to 13 s (bands at 81 k-points) on 4 vCPUs (Intel Xeon), summing to 24 s.", "r²SCAN+rVV10+SOC single point with band energies (4 atoms, 75 k-points, bands at 9 k-points): 9 s on 4 vCPUs (Intel Xeon).", "r²SCAN+rVV10+SOC single point with band energies (4 atoms, 75 k-points, with a search for the band edges over many further k-points): 5 s on 16 vCPUs (AMD EPYC).", "Together these used 9.1 vCPU-minutes."]}}